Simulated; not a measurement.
{"formula": "K3SbS4", "space_group": "Cmc2_1", "property": "the optical frequencies, with the atoms that move in each", "method": {"name": "lattice dynamics at Γ, starting from the crystal as relaxed in revPBE+D3", "program": "our DFT code", "run_in": "revPBE+D3", "as_run": ["Our DFT code calculated the vibrations at Γ by perturbation theory in revPBE+D3, for the relaxed crystal."], "in_general": "The harmonic frequencies at the zone centre of the primitive cell are calculated in the ground state's own method and magnetic order, for a metal or an insulator. They leave out the longitudinal shift, anharmonicity and the rest of the zone, so they can't show that a crystal is stable. Against 15 or more crystals' measurements, r²SCAN's and HSE06's highest frequency was typically 2 or 3% off, more if soft. Our DFT code gives the force constants, or VASP the forces on displaced atoms, from which our own scripts take them. The scripts impose the crystal's symmetry and the acoustic sum rule, and find the modes."}, "notes": ["Our DFT code calculated the vibrations at Γ by perturbation theory in revPBE+D3, for the relaxed crystal."], "values": {"lowest_optical_vibration_at_Γ_in_cm⁻¹": 25, "highest_vibration_at_Γ_without_the_longitudinal_shift_in_cm⁻¹": 365}, "structure": {"cell": {"a": 10.557, "b": 11.091, "c": 7.612}, "sites": [["K", "4a", 0, 0.2116, 0], ["K", "8b", 0.2292, 0.4774, 0.0108], ["Sb", "4a", 0, 0.2529, 0.5008], ["S", "4a", 0, 0.067, 0.3462], ["S", "4a", 0, 0.4154, 0.2983], ["S", "8b", 0.1825, 0.2651, 0.6802]], "relaxed_in": "revPBE+D3", "starting_structure": "a measured one from the Crystallography Open Database"}, "notes_on_the_results": {"notes": ["Optical vibrations at Γ in cm⁻¹, each with the element that has the largest share of its kinetic energy: 25 (77% K), 42 (79% K), 42 (65% K), 57 (46% Sb), 59 (38% Sb), 61 (49% Sb), 72 (78% K), 83 (70% K), 83 (77% K), 83 (58% K), 84 (57% K), 91 (60% K), 112 (82% K), 118 (85% K), 118 (81% K), 138 (52% K), 138 (51% K), 141 (59% K), 144 (81% S), 150 (67% S), 152 (68% S), 157 (86% K), 158 (83% K), 159 (81% K), 161 (58% S), 164 (60% S), 166 (58% S), 182 (96% S), 182 (95% S), 183 (98% S), 183 (99% S), 200 (66% S), 200 (82% S), 202 (70% S), 202 (66% S), 205 (77% S), 205 (72% S), 338 (99% S), 340 (99% S), 350 (76% S), 354 (76% S), 356 (76% S), 359 (72% S), 363 (72% S), 365 (72% S). In a polar crystal these are the transverse frequencies.", "Each element's frequency in cm⁻¹, if one of its atoms moved in every primitive cell, all in step, with the other atoms held, as a root mean square over sites and directions: K 123, Sb 200 and S 227. The root mean square of all the frequencies at Γ, with the three acoustic ones as zero, is 191 cm⁻¹."]}, "run_times": {"this_calculation": ["Our DFT code, revPBE+D3 DFPT Γ-point phonons with their ground state (16 atoms, 32 k-points): 36 s on 16 vCPUs (AMD EPYC)."]}}